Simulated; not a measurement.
{"material": "amorphous Hf₃₇La₃₇Al₂₆ oxide", "family": "amorphous high-κ oxides", "design": {"base": "Al", "second": "Hf", "second_percent": 37, "third": "La", "third_percent": 37, "fourth": null, "fourth_percent": 0, "nitrogen": 0}, "nominal_atomic_percent": {"Al": 9.68, "Hf": 13.78, "La": 13.78, "O": 62.76}, "method": "The learned potential PET-MAD-S 1.6 cooled 6 melts of about 102 atoms (starting temperature 4100 to 4500 K) at 91 to 99 K/ps, with its pressure corrected to DFT's, to 45% of their starting temperature, and then to 300 K in a few ps. r²SCAN+rVV10 then relaxed each glass's atoms and volume at 0 K. Springs kept the hot anions from pairing. So fast a quench leaves more disorder than a real glass has, and the composition may really crystallise or unmix. VASP then calculated the cells in r²SCAN+rVV10 at one k-point, without spin. A cell counts as relaxed if no force is over 0.15 eV/Å. A learned potential proposes how the ions follow a strain or a field, and directions in which it slides are pinned. That can leave one cell's modulus a fifth too high. The moduli are Voigt's averages, an upper bound. Neighbours are counted within 1.32 times the cation's usual distance to its three nearest anions, and their means are over the cations. The mean bond length averages each kind of bond's median. The formation energy is from the elements' crystals and molecules, whose runs had their own cutoff and k-meshes, with no correction. The electrons' responses are plain r²SCAN's. The spectrum is of independent electrons on a finer mesh, with the empty bands raised by HSE06's shift. Tauc's line is fitted where α is 30,000 to 200,000 per cm, and no gap is given where it ends well below the cells' lowest transitions. The index is at 633 nm, from ε∞ in a finite field, with that spectrum's dispersion.", "check_against_measurements": {"summary": "Against measurements on dense films and bulk glasses of oxides and oxynitrides, this method's mean error, and its root-mean-square error in a change, were: density 1% low and 5% (45 cases); Young's modulus 18% low and 21% (29 cases); index 1% high and 3% (34 cases); dielectric constant κ 3% low and 37% (76 cases); Tauc gap 13% low and 23% (31 cases, and 1 with no value). Over amorphous materials of all sorts, they were 1% high and 2% for 50 bond lengths, and 1% high and 13% for 53 coordination numbers. No formation energy or thermal conductivity was compared.", "properties": {"density": {"bar": "met", "least_change_taken_as_resolved": "12%"}, "Young's modulus": {"bar": "missed, with an error in a change of 21% (23% among films), against a bar of 11% and 64% for predicting no change", "least_change_taken_as_resolved": "26%"}, "refractive index": {"bar": "missed, with an error in a change of 4.1% among films, against a bar of 3.5% and 19% for predicting no change", "least_change_taken_as_resolved": "7%"}, "dielectric constant κ": {"bar": "missed, with an error in a change of 37% (45% among films), against a bar of 15% and 90% for predicting no change", "least_change_taken_as_resolved": "57%"}, "Tauc gap": {"bar": "missed, with an error in a change of 23%, against a bar of 9% and 39% for predicting no change", "least_change_taken_as_resolved": "26%"}, "mean bond length": {"bar": "missed, with an error in a change of 2.7% among films, against a bar of 2% and 22% for predicting no change", "least_change_taken_as_resolved": "4%"}, "mean coordination number": {"bar": "missed, with an error in a change of 13% (15% among films), against a bar of 10% and 69% for predicting no change", "least_change_taken_as_resolved": "17%"}}}, "known_limit": "In the comparison with measurements, five of nine films with much La or Zr had a calculated κ of 1.6 to 1.8 times the measured one, though two of LaLuO₃ had a third too little. So a rise in κ that comes from adding either may not be real.", "density_g_per_cm3": {"mean": 6.781, "standard_error": 0.06, "cells": 6}, "youngs_modulus_gpa": {"mean": 109.478, "standard_error": 3.439, "cells": 6}, "refractive_index": {"mean": 1.987, "standard_error": 0.01, "cells": 4}, "static_dielectric_constant": {"mean": 18.366, "standard_error": 0.876, "cells": 4}, "tauc_gap_ev": {"mean": 5.575, "standard_error": 0.055, "cells": 4}, "mean_coordination": {"mean": 6.018, "standard_error": 0.052, "cells": 6}, "mean_bond_length_angstrom": {"mean": 2.218, "standard_error": 0.006, "cells": 6}, "formation_energy_ev_per_atom": {"mean": -3.622, "standard_error": 0.005, "cells": 6}, "reuss_lower_bound_on_youngs_modulus_gpa": 97.85, "neighbours": {"Al": {"O": {"number": 4.283, "median_distance_angstrom": 1.784}}, "Hf": {"O": {"number": 6.083, "median_distance_angstrom": 2.093}}, "La": {"O": {"number": 7.19, "median_distance_angstrom": 2.508}}, "O": {"Al": {"number": 0.669, "median_distance_angstrom": 1.784}, "Hf": {"number": 1.331, "median_distance_angstrom": 2.093}, "La": {"number": 1.573, "median_distance_angstrom": 2.508}}}, "spectrum": {"note": "Near and below the gap it includes the defect states that so fast a quench leaves.", "photon_energy_ev": [4.6, 5.1, 5.6, 6.1, 6.6, 7.1, 7.6, 8.1, 8.6], "epsilon_2": [0.0, 0.0, 0.046, 0.398, 1.412, 2.884, 3.752, 4.208, 4.471]}, "notes_on_the_results": {"remarks": ["HSE06's highest filled and lowest empty levels at Γ, which may be a defect's, lie 5.29, 5.14, 5.52, 5.47 eV apart in the cells. It puts the six levels on each side of the gap 1.15 eV further apart, on average, than r²SCAN does.", "Tauc's line is fitted to the cells' mean r²SCAN spectrum of independent electrons, raised by that much, where α is 30,000 to 200,000 cm⁻¹. α first reaches 10,000 cm⁻¹ at 5.70 eV and 100,000 cm⁻¹ at 6.35 eV.", "The cells' own indices are 2.015, 1.971, 1.978, 1.983, and those cells' mean density is 6.836 g/cm³."]}, "run_times": ["melt and quench on the learned potential PET-MAD-S 1.6 (with VASP's single points, to correct its pressure), 6 runs (102 atoms): 4,967 to 7,287 s each on 4 vCPUs (AMD EPYC, Intel Xeon).", "r²SCAN+rVV10 relaxation in VASP, 6 runs (102 atoms): 626 to 1,344 s each on 16 vCPUs (AMD EPYC, Intel Xeon).", "r²SCAN response to a field in VASP, 4 runs (102 atoms): 2,792 to 3,527 s each on 16 vCPUs (AMD EPYC).", "r²SCAN+rVV10 force constants in VASP, 4 runs (102 atoms): 794 to 2,473 s each on 16 vCPUs (AMD EPYC).", "r²SCAN+rVV10 elastic constants in VASP, 6 runs (102 atoms): 1,375 to 3,551 s each on 16 vCPUs (AMD EPYC, Intel Xeon).", "HSE06 levels in VASP, 4 runs (102 atoms): 320 to 505 s each on 16 vCPUs (AMD EPYC, Intel Xeon).", "r²SCAN optical spectrum in VASP, 4 runs (102 atoms): 1,114 to 1,956 s each on 16 vCPUs (AMD EPYC)."]}